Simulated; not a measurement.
{"formula": "CeY2Cu2Al7", "space_group": "R-3m", "property": "orbital make-up of the electronic states", "method": {"name": "r²SCAN, with Löwdin's projections of the states", "program": "our DFT code", "known_error": "In our tests on 61 crystals, our DFT code and VASP agreed within 0.05 eV on a centre and 1 point on a share nine times in ten, but another choice of orbitals often changes a share by 10 to 60% of itself, and typically moves a centre by 0.1 eV, or by 0.3 for an early metal's d and 0.7 for a metal's p."}, "notes": ["Our DFT code projects the states on free atoms' orbitals, made orthogonal by Löwdin's method, and our own script averages over energy, so counts and shares are approximate.", "The remaining notes are on the crystal's structure and ground state.", "r²SCAN leaves the 4f electron of trivalent Ce at the Fermi level, which can make an insulator a metal. A partly filled 4f shell has several states in r²SCAN, and a calculation can end in one that is up to 0.1 eV per atom above the lowest.", "r²SCAN can give a metal moments that are too large, or that the real one lacks, and can choose the wrong order."], "caution": "The crystal's structure or ground state is in some doubt; see the notes after the results.", "values": {"filled_shells": null, "shares_at_the_fermi_level_percent": null}, "structure": {"cell": {"a": 5.513, "c": 25.504}, "sites": [["Ce", "3a", 0, 0, 0], ["Y", "6c", 0, 0, 0.1418], ["Cu", "6c", 0, 0, 0.3353], ["Al", "3b", 0, 0, 0.5], ["Al", "18h", 0.1637, 0.8363, 0.2545]], "relaxed_in": "r²SCAN", "starting_structure": "a calculated one from the Open Quantum Materials Database"}, "ground_state": {"method": "r²SCAN", "program": "our DFT code", "energy_above_hull_meV_per_atom": 0, "magnetic_order": "antiferromagnetic", "kind_of_order_is_decided_in_this_method": false}, "notes_on_the_results": {"notes": ["A run for this analysis departs from the ground state's: a moment differs by 1.93 μB. So one of the two isn't converged, or they are in different states. For that reason its figures, which follow, don't count as the crystal's values. Filled states per atom, of the shells that this analysis covers, with their centre, and in brackets their mean energies around the 10% and the 90% mark: Ce 5d, 2.4 electrons at −2.27 eV (−5.94 to −0.30); Ce 4f, 1.1 electrons at −0.29 eV (−1.71 to −0.04); Y 4d, 2.2 electrons at −1.79 eV (−5.37 to −0.23); Cu 3d, 9.7 electrons at −3.67 eV (−4.45 to −2.75); Al 3p, 2.3 electrons at −3.15 eV (−7.15 to −0.72). Energies are from the Fermi level, and states are counted down to −12 eV, or −17 for Ce 5d, Y 4d and Al 3p. A shell may have gaps between its marks, and a little weight in a distant band can pull either one far out. The d shells of Ce and Y are wide enough to take in part of their neighbours' states, so their counts can be too high.", "A run for this analysis departs from the ground state's: a moment differs by 1.93 μB. So one of the two isn't converged, or they are in different states. For that reason its figures, which follow, don't count as the crystal's values. States at the Fermi level, per eV and per atom of each element: Ce 5d 0.556, Ce 4f 2.116, Y 4d 0.629, Cu 3d 0.056 and Al 3p 0.178. So the states there are 10% Ce 5d, 37% Ce 4f, 22% Y 4d, 2% Cu 3d, 22% Al 3p and 7% in other orbitals. The d shells of Ce and Y are wide enough to take in part of their neighbours' states, so their shares can be too high. All the states, of both spins, per eV and atom: 0.472 at the Fermi level. Below it they average 0.681 over 0.3 eV and 0.527 over 1.5 eV, and above it 0.534 and 0.788. Within 1.5 eV of the Fermi level, and averaged over about 0.1 eV, that density is highest (1.23) at the upper end of that range. It is lowest (0.37) at +0.40 eV.", "The remaining notes are on the crystal's structure and ground state.", "The magnetic order is undecided, since the lowest states are too close to rank with confidence."]}, "run_times": {"this_property": ["Our DFT code, r²SCAN single point with density of states, 2 runs (24 atoms, 14×14×14 k-mesh for the density of states, spin-polarised): 11 min (8×8×8 k-mesh) and 18 min (11×11×11 k-mesh) on 32 vCPUs."]}}